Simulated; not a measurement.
{"formula": "Ni3RhGa4", "space_group": "R3", "property": "plasma frequency and Fermi velocity", "method": {"name": "r²SCAN", "program": "The DFT code and BoltzTraP2 26.3.1", "known_error": "In our tests on 28 metals, its plasma frequencies missed the measured ones by 13% in the median and were mostly too high, most of all in the magnets Fe and FeSn, at 1.7 and 2.6 times the measured."}, "notes": ["BoltzTraP2 interpolated the bands from 342 irreducible k-points. The sums over the Fermi surface are at 300 K, without spin–orbit coupling. The plasma frequency is Drude's, unscreened. All electrons are taken to have one mean free path λ, which isn't calculated. Correlations that make electrons heavier are left out."], "structure": {"cell": {"a": 6.589, "c": 8.15}, "sites": [["Ni", "9b", 0.0248, 0.7683, 0], ["Rh", "3a", 0, 0, 0.5219], ["Ga", "3a", 0, 0, 0.2201], ["Ga", "9b", 0.1063, 0.3997, 0.4336]], "relaxed_in": "r²SCAN", "starting_structure": "a calculated one, made by putting other elements into a structure from the Materials Project or the Crystallography Open Database and relaxing it with the learned potential PET-OMat"}, "values": {"plasma_frequency_eV": 4.05, "rms_fermi_velocity_1e5_m_per_s": 3.75, "resistivity_times_mean_free_path_1e-16_ohm_m2": 11.8, "lowest_plasma_frequency_eV": 3.91, "highest_plasma_frequency_eV": 4.32, "resistivity_times_mean_free_path_along_best_axis_1e-16_ohm_m2": 10.7, "resistivity_times_mean_free_path_along_worst_axis_1e-16_ohm_m2": 12.4}, "ground_state": {"method": "r²SCAN", "program": "dft", "energy_above_hull_meV_per_atom": 37, "magnetic_order": "none"}, "notes_on_the_results": {"notes": ["The plasma frequency is 3.91 eV in the ab plane and 4.32 along c, with a root mean square of 4.05. On their own k-mesh, these sums have 0.57 states per eV and atom at the Fermi level.", "The resistivity times λ is 12.4 × 10⁻¹⁶ Ω m² in the ab plane and 10.7 along c, with a harmonic mean of 11.8."]}, "run_times": {"this_property": ["r²SCAN single point with band energies (8 atoms, 432 k-points, bands at 120 k-points): 27 s on 4 vCPUs (AMD EPYC).", "r²SCAN single point with band energies, 2 runs (8 atoms, 432 k-points): 13 s (bands at 342 k-points) and 15 s (bands at 320 k-points) on 16 vCPUs (AMD EPYC).", "BoltzTraP2, band interpolation and Boltzmann transport, 2 runs (8 atoms, 4 bands): 3 s (120 irreducible k-points) and 3 s (342 irreducible k-points) on 4 vCPUs (AMD EPYC).", "Together these used 9.7 vCPU-minutes."]}}